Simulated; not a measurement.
{"series": "CH2CHO* + O* → CHCHO* + OH*, on the clean faces of conductors", "what_changes": "the face", "about": "These values are gathered from the members' own records, and the series may have further members that aren't given here. A pair of members is compared in the methods that have both. The methods disagree on it if two put it in opposite orders, each by more than any stated margin, and it's otherwise too close to tell if one is within that margin. Signs are counted likewise. A percentage is null where the mean size is within the margin. Agreement between methods doesn't show that they're right.", "quantities": [{"quantity": "the reaction's energy, in eV", "methods_and_checks": ["Plane-wave PAW DFT. rev-vdW-DF2 made the structures and vibrations, from starts that learned potentials proposed, and r²SCAN+rVV10, optB88-vdW and RPBE are single points on those structures. optB88-vdW is close kin to rev-vdW-DF2, so their agreement shows little, and RPBE has no dispersion, so it binds large fragments too weakly. A star marks what is adsorbed. Each fragment is alone in its cell on a clean face, where a film that grows is crowded and rough. Energies are electronic, with no zero-point energy unless they say so. Against 9 binding energies of H, O and small molecules on Ru, Rh and Ir, derived from measurements, the mean absolute error was 0.33 eV (29% of the mean size) in rev-vdW-DF2, 0.49 (43%) in r²SCAN+rVV10, 0.33 (29%) in optB88-vdW and 0.29 (25%) in RPBE. In rev-vdW-DF2, all of them were too strong. RPBE's error is mostly that of NH₃ and two alkanes, which it binds too weakly or not at all. In rev-vdW-DF2, 7 differences between them of over 0.2 eV (0.61 on average) were 25% off, and 100% had the right sign. So rev-vdW-DF2 missed our pass mark (0.2 eV and 25%, with differences under 50% off and 85% right in sign). Trends between faces are barely tested. No measured case had a halogen, a precursor or a large ligand, or was on Mo or a compound."], "members": [{"member": "Mo(321)", "rev-vdW-DF2": 0.33, "r²SCAN+rVV10": 0.32, "optB88-vdW": 0.31, "RPBE": 0.2}, {"member": "W(110)", "rev-vdW-DF2": 0.74, "r²SCAN+rVV10": 0.7, "optB88-vdW": 0.8, "RPBE": 0.78}], "agreement": {"margin": 0.05, "all methods but RPBE": {"on_each_member's_sign": {"agree": 2, "disagree": 0}, "on_each_pair's_order": {"agree": 1, "disagree": 0}}, "all methods": {"on_each_member's_sign": {"agree": 2, "disagree": 0}, "on_each_pair's_order": {"agree": 1, "disagree": 0}}, "r²SCAN+rVV10 against rev-vdW-DF2": {"on_each_member's_sign": {"agree": 2, "disagree": 0}, "on_each_pair's_order": {"agree": 1, "disagree": 0}, "mean_difference": -0.025, "mean_absolute_difference_as_percent_of_the_mean_size": 4.7, "mean_absolute_difference_in_changes_between_members_as_percent_of_their_mean_size": 7.3}, "optB88-vdW against rev-vdW-DF2": {"on_each_member's_sign": {"agree": 2, "disagree": 0}, "on_each_pair's_order": {"agree": 1, "disagree": 0}, "mean_difference": 0.02, "mean_absolute_difference_as_percent_of_the_mean_size": 7.5, "mean_absolute_difference_in_changes_between_members_as_percent_of_their_mean_size": 19.5}, "RPBE against rev-vdW-DF2": {"on_each_member's_sign": {"agree": 2, "disagree": 0}, "on_each_pair's_order": {"agree": 1, "disagree": 0}, "mean_difference": -0.045, "mean_absolute_difference_as_percent_of_the_mean_size": 15.9, "mean_absolute_difference_in_changes_between_members_as_percent_of_their_mean_size": 41.5}}}, {"quantity": "the barrier, as the rise from the reactants to the highest of them, the top and the products, in eV", "methods_and_checks": ["Plane-wave PAW DFT. rev-vdW-DF2 made the structures and vibrations, from starts that learned potentials proposed, and r²SCAN+rVV10, optB88-vdW and RPBE are single points on those structures. optB88-vdW is close kin to rev-vdW-DF2, so their agreement shows little, and RPBE has no dispersion, so it binds large fragments too weakly. A star marks what is adsorbed. Each fragment is alone in its cell on a clean face, where a film that grows is crowded and rough. Energies are electronic, with no zero-point energy unless they say so. Against 15 barriers of small molecules on Ru, Rh, Ir and NiAl, derived from measurements (three are those of functionals that match molecular beams, one of them RPBE), the mean absolute error was 0.41 eV (46% of the mean size) in rev-vdW-DF2, 0.50 (55%) in r²SCAN+rVV10, 0.35 (39%) in optB88-vdW and 0.16 (18%) in RPBE. On average rev-vdW-DF2 put the 7 from the gas 0.56 eV (77%) too low, the 5 splittings on the surface 0.29 eV (31%) too low and the 3 recombinations 0.28 eV (22%) too high. In rev-vdW-DF2, 29 differences between them of over 0.2 eV (0.87 on average) were 58% off, and 86% had the right sign. So rev-vdW-DF2 missed our pass mark (0.2 eV and 25%, with differences under 50% off and 85% right in sign). RPBE met it. Trends between faces are barely tested. No measured case had a halogen, a precursor or a large ligand, or was on Mo or a silicide."], "members": [{"member": "Mo(321)", "rev-vdW-DF2": 1.38, "r²SCAN+rVV10": 1.45, "optB88-vdW": 1.42, "RPBE": 1.43}, {"member": "W(110)", "rev-vdW-DF2": 1.34, "r²SCAN+rVV10": 1.42, "optB88-vdW": 1.37, "RPBE": 1.42}], "agreement": {"margin": 0.05, "all methods but RPBE": {"on_each_member's_sign": {"agree": 2, "disagree": 0}, "on_each_pair's_order": {"agree": 0, "disagree": 0, "too_close_to_tell": 1}}, "all methods": {"on_each_member's_sign": {"agree": 2, "disagree": 0}, "on_each_pair's_order": {"agree": 0, "disagree": 0, "too_close_to_tell": 1}}, "r²SCAN+rVV10 against rev-vdW-DF2": {"on_each_member's_sign": {"agree": 2, "disagree": 0}, "on_each_pair's_order": {"agree": 0, "disagree": 0, "too_close_to_tell": 1}, "mean_difference": 0.075, "mean_absolute_difference_as_percent_of_the_mean_size": 5.5, "mean_absolute_difference_in_changes_between_members_as_percent_of_their_mean_size": null}, "optB88-vdW against rev-vdW-DF2": {"on_each_member's_sign": {"agree": 2, "disagree": 0}, "on_each_pair's_order": {"agree": 0, "disagree": 0, "too_close_to_tell": 1}, "mean_difference": 0.035, "mean_absolute_difference_as_percent_of_the_mean_size": 2.6, "mean_absolute_difference_in_changes_between_members_as_percent_of_their_mean_size": null}, "RPBE against rev-vdW-DF2": {"on_each_member's_sign": {"agree": 2, "disagree": 0}, "on_each_pair's_order": {"agree": 0, "disagree": 0, "too_close_to_tell": 1}, "mean_difference": 0.065, "mean_absolute_difference_as_percent_of_the_mean_size": 4.8, "mean_absolute_difference_in_changes_between_members_as_percent_of_their_mean_size": null}}}]}